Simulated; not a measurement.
{"formula": "Ba4MgSi2N6", "space_group": "Fddd", "property": "point defect", "of": {"defect": "N vacancy", "site": ["N", "32h", 0.0855, 0.3705, 0.4431]}, "method": {"name": "r²SCAN supercell at one k-point, searched from several starting structures in PBEsol, corrected for its size, and set against HSE06's band edges", "program": "VASP 6.6.1, with our DFT code for the band edges and the permittivity, and pydefect 0.10.1 for the correction", "known_error": "Seven anion vacancies' levels were 0.6 eV from measured ones on average; formation energies were 0.5 eV off for Schottky and Frenkel pairs, nearly all in halides, and a like calculation of neutral oxygen vacancies was 0.8 eV off."}, "notes": ["The remaining notes are on the crystal's structure and ground state.", "The gap in r²SCAN is typically 20 to 30% too narrow, by our tests."], "caution": "Some of these results are doubtful; see the notes after them.", "values": {"host_band_gap_eV": 2.56, "stable_charges": [3, 2, 1, 0], "further_charges_may_be_stable": true, "transition_levels": [{"charges": "+3/+2", "above_valence_band_eV": 0.36, "below_conduction_band_eV": 2.19}, {"charges": "+2/+1", "above_valence_band_eV": 0.93, "below_conduction_band_eV": 1.62}, {"charges": "+1/0", "above_valence_band_eV": null, "below_conduction_band_eV": null}], "formation_energy_with_fermi_level_at_valence_band_top_eV": {"+3": -1.94, "+2": -1.58, "+1": -0.65, "0": null}, "formation_energy_with_fermi_level_in_mid_gap_eV": 0.63, "growth_for_these_energies": {"favours_the_defect": "most", "chemical_potentials_from_elements_at_0_K_eV": {"N": -1.81}, "in_equilibrium_with": ["solid BaSiN₂ from the Materials Project", "solid Ba₃N from the Materials Project", "solid BaMg₃SiN₄ (structure by analogy)"]}, "opposite_growth": {"chemical_potentials_from_elements_at_0_K_eV": {"N": -1.03}, "in_equilibrium_with": ["N₂ gas at 1000 K and 1 bar"], "adds_to_formation_energy_eV": 0.78}, "unpaired_electrons": {"+3": 0, "+2": 1, "+1": 0}, "capture_of_a_carrier": {"charge_before": 2, "captures": "electron", "zero_phonon_line_eV": 1.62, "relaxation_energy_eV": 0.7, "mean_phonon_energy_meV": 55, "huang_rhys_factor": 12.7, "classical_barrier_to_nonradiative_capture_eV": 0.31, "emission_peak_if_radiative_eV": 0.93, "emission_width_at_300_K_eV": 0.52}}, "structure": {"origin_choice": 2, "cell": {"a": 7.89, "b": 11.363, "c": 20.414}, "sites": [["Ba", "16g", 0.125, 0.125, 0.2938], ["Ba", "16g", 0.125, 0.125, 0.4749], ["Mg", "8a", 0.125, 0.125, 0.125], ["Si", "16e", 0.4671, 0.125, 0.125], ["N", "16f", 0.125, 0.5099, 0.125], ["N", "32h", 0.0855, 0.3705, 0.4431]], "relaxed_in": "r²SCAN", "starting_structure": "a calculated one from the Materials Project"}, "ground_state": {"method": "r²SCAN", "program": "our DFT code", "energy_above_hull_meV_per_atom": 0, "magnetic_order": "none"}, "notes_on_the_results": {"notes": ["Charges from +3 to +1 were calculated, in a supercell of 78 atoms whose images lie 11.4 Å apart. There, at one mean-value k-point, away from Γ, VASP relaxed six defect structures with PBEsol, and then, with r²SCAN, the best at each charge that the defect held. A relaxation stops, often at its first step in the second functional, once it is predicted to gain under 4 meV more in the first or 8 meV in the second, and that gain is counted. One that runs out of steps may have up to 50 meV left. The size correction (after Kumagai and Oba) uses a static permittivity of 19 to 26 by axis. Of two sites it is on the one that is lowest at a charge of +3, by 0.12 eV in PBEsol. Its other charges were started only there, and on another site its levels may differ.", "Aligned by the mean electrostatic potential, HSE06's valence-band top lies 0.51 eV below r²SCAN's, and its conduction-band bottom 0.16 eV above r²SCAN's, whose gap is 1.89 eV with the supercell's settings. Unless it is said below, a deep level stays put while those edges move, so its depth changes by that edge's shift.", "The level (+1/0) isn't settled: at a charge of 0, its electron might trap itself in so polar a crystal, and no distortion that would trap it was calculated. It isn't known whether the defect can turn negative.", "At a charge of +3, its nearest Si (at first 1.74 Å away) moves about 0.3 Å outwards. At a charge of +2, with one unpaired electron and 52% of the atoms' spin on two N and one Si, its nearest Si (at first 1.74 Å away) moves about 0.1 Å outwards. At a charge of +1, its nearest Si (at first 1.74 Å away) moves about 0.1 Å inwards.", "At a charge of +2 the defect can capture an electron from the conduction-band bottom, which frees 1.62 eV. The atoms then move, by 2.4 amu^½ Å in mass-weighted distance, and give 0.70 eV to phonons, so the emission peaks at 0.93 eV. Of that relaxation, 0.28 eV is the correction for the cell's size, mostly for the ions' polarisation beyond it. The motion and its forces are only those within the cell. By the forces that set off that motion, the phonons' mean energy is 55 meV, and so the Huang–Rhys factor is 13. That makes the band 0.46 eV wide at half its height in the cold, and 0.52 eV at 300 K. The two states' parabolas cross 0.31 eV up, which is the classical barrier to capture without light. Any error in HSE06's gap passes into these energies. Stiff modes rule the phonons' mean energy, so the Huang–Rhys factor is a lower bound. In our tests in GaN, this method's emission peaks were 0.15 to 0.9 eV too low.", "These further numbers aren't settled. With a calculated band mass of 0.81 free-electron masses, a hydrogen-like model would bind the electron at a charge of 0 by roughly 0.024 eV.", "These numbers aren't settled, and are only for information. With the Fermi level at the valence-band top, the formation energy came out at 1.88 eV or less at a charge of 0. A bound isn't a run's energy, but that of the next charge with a weakly bound carrier added.", "N₂ is taken as no richer than at 1000 K and 1 bar, and all else is at 0 K. With the Fermi level less than 0.79 eV above the valence-band top its energy is below zero, so it would form until it had pushed the Fermi level back.", "The level (+3/+2) lies inside r²SCAN's own valence band, and would leave the gap if it moved with that edge to HSE06's. HSE06 often makes so wide a gap too narrow, by a few tenths of an eV or, in the widest, by over 2 eV, so levels may lie further from one edge or both than is given, and one just inside the true gap may be missed. The edges' error also passes into the formation energies of charged states, and of those with a shallow or localised carrier."]}, "run_times": {"this_property": ["Our DFT code, r²SCAN single point (26 atoms, 24 k-points): 19 s on 4 vCPUs (AMD EPYC).", "Our DFT code, HSE06 single point with band energies (26 atoms, 24 k-points, bands at 3 k-points): 3.1 min on 16 vCPUs (AMD EPYC).", "Our DFT code, r²SCAN single point with band energies (26 atoms, 63 k-points, bands at 4 k-points): 8 s on 16 vCPUs (AMD EPYC).", "Our DFT code, r²SCAN DFPT Γ-point phonons, permittivity and Born charges with their ground state (26 atoms, 45 k-points, further k-points of its own for the field's response): 74 s on 16 vCPUs (AMD EPYC).", "pydefect, finite-size charge corrections, 11 runs: 2 to 3 s each on 4 vCPUs, summing to 23 s.", "Its runs, timed or not, include those on the perfect crystal, and any on an element, but not those behind its hull of competing phases."]}}